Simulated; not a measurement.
{"formula": "Zn7Ga5", "space_group": "C2/m", "property": "Bader charges", "method": {"name": "r²SCAN, with Bader's analysis of the density", "program": "our DFT code", "known_error": "In our tests on over 100 crystals, our DFT code's and VASP's mean charges of an element differed by 0.01 e in the median, and by about 0.3 e at most, in perchlorates, where our DFT code's match a calculation with all the electrons."}, "notes": ["Sites are numbered by element in the order of the structure's list, and are given only where an element's atoms differ by 0.05 e or more.", "A Bader charge is not an oxidation state: in a salt it's usually smaller, and in an alloy it also counts how the atoms share the space.", "Our own script averages the atoms' charges, and gives any maximum of the density on a bond between two like atoms of a non-metal or metalloid to those atoms.", "Electrons between the atoms, as in an electride, count as an atom's unless the density has a maximum there."], "values": {"mean_charges_e": {"Zn": 0.04, "Ga": -0.06}, "charges_of_unlike_sites_e": {"Ga1": -0.07, "Ga2": -0.1, "Ga3": -0.03}, "mean_basin_volumes_Å3": {"Zn": 15.1, "Ga": 17.0}}, "structure": {"cell": {"a": 13.249, "b": 2.967, "c": 10.688, "beta": 114.95}, "sites": [["Zn", "2a", 0, 0, 0], ["Zn", "4i", 0.1558, 0, 0.7476], ["Zn", "4i", 0.1689, 0, 0.5027], ["Zn", "4i", 0.4902, 0, 0.7469], ["Ga", "2d", 0, 0.5, 0.5], ["Ga", "4i", 0.1769, 0, 0.2538], ["Ga", "4i", 0.3367, 0, 0.0056]], "relaxed_in": "r²SCAN", "starting_structure": "a calculated one from the Alexandria database"}, "ground_state": {"method": "r²SCAN", "program": "our DFT code", "energy_above_hull_meV_per_atom": 94, "magnetic_order": "none"}, "run_times": {"this_property": ["Our DFT code, r²SCAN single point with Bader charges (12 atoms, 480 k-points): 28 s on 16 vCPUs (AMD EPYC)."]}}